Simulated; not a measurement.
{"formula": "CaPaV2O8", "space_group": "I-4m2", "property": "magnetic ground state among collinear orders", "method": {"name": "r²SCAN", "program": "dft", "known_error": "On oxides and halides that come out as metals without a U in our tests, it told rightly whether a magnet has a net moment or is an antiferromagnet in 25 of 44, and gave moments to 32 of 38 that have no magnetic order. Its competing phases and elements may have used any of our builds. Put on one zero, their energies agreed within 0.13 meV per atom in nine of ten, but about one magnetic run in fifty ended in another state."}, "notes": ["The moments are spins alone, and a site's is that within a sphere whose radius is about 0.4 of its atom's shortest bond.", "A label such as V1 counts that element's sites, in the structure's order.", "The values with spin–orbit coupling rest on a further run, with no atom moved and the spins started along c. All the others leave it out.", "The polarisation is averaged over about 0.1 eV.", "Few compounds of Pa have been made, so a missing competing phase is likelier than usual.", "Without a U, r²SCAN can turn an insulating oxide or halide with moments into a metal.", "r²SCAN can give a metal moments that are too large, or that the real one lacks, and can choose the wrong order."], "caution": "Some of these results are doubtful; see the notes after them.", "values": {"magnetic_order": "ferromagnetic", "kind_of_order_is_decided_in_this_method": true, "net_moment_μB_per_formula_unit": 1.0, "magnetisation_T": 0.072, "site_moments_μB": {"Pa": 0.25, "V1": 0.52, "V2": 0.03}, "spin_polarisation_at_fermi_level_percent": 100, "whole_band_gap_of_the_insulating_spin_eV": 3.65, "with_spin_orbit": {"sizes_of_spin_moments_μB": {"Pa": 0.21, "V": {"from": 0.03, "to": 0.52}}, "net_spin_moment_μB_per_formula_unit": 0.95}, "without_it_on_the_same_k_points": {"sizes_of_spin_moments_μB": {"Pa": 0.25, "V": {"from": 0.03, "to": 0.52}}, "net_spin_moment_μB_per_formula_unit": 1.0}, "list_of_orders": [{"order": "parallel spins", "energy_meV_per_magnetic_atom": 0}, {"order": "spins opposed in half of the V1–V1 pairs at 5.96 Å and all at 6.38 Å (0.1 μB on Pa)", "energy_meV_per_magnetic_atom": 20}, {"order": "spins opposed in half of the V1–V1 pairs at 5.96 Å and none at 6.38 Å (no moment on Pa)", "energy_meV_per_magnetic_atom": 22}, {"order": "spins opposed in all of the V1–V1 pairs at 5.96 Å and none at 6.38 Å (no moment on Pa)", "energy_meV_per_magnetic_atom": 31}]}, "structure": {"cell": {"a": 7.126, "c": 6.385}, "sites": [["Ca", "2a", 0, 0, 0], ["Pa", "2c", 0, 0.5, 0.25], ["V", "2b", 0, 0, 0.5], ["V", "2d", 0, 0.5, 0.75], ["O", "8i", 0.1957, 0, 0.6677], ["O", "8i", 0.3204, 0, 0.0731]], "relaxed_in": "r²SCAN", "starting_structure": "a calculated one from the Alexandria database"}, "ground_state": {"method": "r²SCAN", "program": "dft", "energy_above_hull_meV_per_atom": 22}, "notes_on_the_results": {"notes": ["By their coarse meshes of k-points, the list's energies can be several meV off.", "The pairs that O bridges at over 140° are Pa–O–V at 3.90 Å (156°).", "This is the lowest state found from 11 collinear starts. The list's distances and energies, per magnetic atom, are from rougher runs with fewer k-points, on the structure relaxed from parallel spins. With the two compared states relaxed and with the full k-points, the best other state (spins opposed in half of the pairs at 5.96 Å and none at 6.38 Å) lies 12.6 meV per magnetic atom higher. The list leaves out the state without moments, which lies at +174. The atoms that count as magnetic here are half of the V.", "The V ions lie on a symmetry axis and, by a rough count from the net moment, may have their d level partly filled, and no run started from a Jahn–Teller distortion that alternates from ion to ion. So r²SCAN could have missed a gap that needs such a distortion, or an order of the orbitals or charges.", "The ground state's Fermi level lies about 0.3 eV above a gap of about 2.9 eV, with 1 electron between them for every 12 atoms. It is a half-metal, with its gap in the minority spin."]}}